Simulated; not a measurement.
{"formula": "Na2CdGe2Se6", "space_group": "Cc", "property": "relaxed structure and ground state", "method": {"name": "r²SCAN", "program": "ABINIT 10.8.3", "in_general": "The crystal is relaxed with density functional theory in ABINIT, a plane-wave PAW code, using r²SCAN, a meta-GGA functional, with spin. DFT starts from a learned potential's guess (PET-MAD or PET-OMat) where that lies near the starting structure, and from the starting structure too where the guess goes far. A few collinear magnetic orders are tried wherever a moment survives, and the relaxation keeps the starting symmetry unless such an order lowers it. All this is at 0 K, for perfectly ordered crystals, without zero-point energy, spin–orbit coupling, a Hubbard U or long-range dispersion forces. ABINIT's PAW files are the JTH set, which was made with PBE."}, "structure": {"cell": {"a": 7.662, "b": 13.295, "c": 12.231, "beta": 98.68}, "sites": [["Na", "4a", 0, 0.0068, 0], ["Na", "4a", 0.1069, 0.2989, 0.6353], ["Cd", "4a", 0.1668, 0.2506, 0.291], ["Ge", "4a", 0.0429, 0.3603, 0.0123], ["Ge", "4a", 0.3588, 0.0225, 0.7633], ["Se", "4a", 0.0915, 0.057, 0.274], ["Se", "4a", 0.1218, 0.4317, 0.8462], ["Se", "4a", 0.3078, 0.3443, 0.1326], ["Se", "4a", 0.3458, 0.1879, 0.8178], ["Se", "4a", 0.3688, 0.2844, 0.4843], ["Se", "4a", 0.3887, 0.004, 0.072]], "relaxed_in": "r²SCAN", "starting_structure": "a measured one from the Crystallography Open Database", "before_relaxation": {"space_group": "Cc", "cell": {"a": 7.589, "b": 13.182, "c": 12.069, "beta": 98.83}, "sites": [["Na", "4a", 0, 0.0066, 0], ["Na", "4a", 0.1046, 0.2986, 0.6273], ["Cd", "4a", 0.1699, 0.2499, 0.2908], ["Ge", "4a", 0.0473, 0.3611, 0.0121], ["Ge", "4a", 0.3636, 0.0231, 0.764], ["Se", "4a", 0.0953, 0.0565, 0.2735], ["Se", "4a", 0.1267, 0.4323, 0.845], ["Se", "4a", 0.3107, 0.345, 0.1345], ["Se", "4a", 0.35, 0.1882, 0.82], ["Se", "4a", 0.3757, 0.2842, 0.4832], ["Se", "4a", 0.3901, 0.0022, 0.0713]]}}, "values": {"volume_Å3_per_atom": 27.99, "density_g_per_cm3": 4.19, "formation_energy_eV_per_atom": -0.72, "band_gap_eV": 1.9, "least_direct_gap_eV": 1.9, "magnetic_order": "none"}, "measured": ["Measured at an unlisted temperature: a = 7.589 Å, b = 13.182 Å, c = 12.069 Å and β = 98.83° (Li et al., Dalton Transactions, 2017; COD 7041836). The relaxed volume is 3.2% larger. In the measured cell, the relaxed fractional coordinates put every atom within 0.10 Å of its measured place."], "notes_on_the_results": {"notes": ["Relaxed Na₂CdGe₂Se₆: space group Cc, 22 atoms in the primitive cell, 27.99 Å³ per atom, 4.19 g/cm³", "Neighbours: Na1 has 6 Se at 2.95 to 3.38 Å. Na2 has 5 Se at 2.93 to 3.14 Å. Cd has 4 Se (1 at 2.64 and 3 at 2.66 Å) [CdSe₄ tetrahedron, angles 97 to 120°]. Ge1 and Ge2 have 4 Se at 2.30 to 2.44 Å [GeSe₄ tetrahedron, angles 98 to 116°]. Se1 and Se3 have 1 Ge at 2.33 Å, 1 Cd at 2.64 to 2.66 Å and 2 Na at 2.98 to 3.38 Å. Se2 and Se6 have 2 Ge at 2.40 to 2.44 Å (104 to 107° apart) and 2 Na at 2.98 to 3.36 Å. Se4 has 1 Ge at 2.30 Å, 1 Cd at 2.66 Å (Ge–Se–Cd 100°) and 1 Na at 3.05 Å. Se5 has 1 Ge at 2.34 Å, 1 Cd at 2.66 Å and 2 Na at 2.93 and 2.95 Å. The shortest Cd–Ge distance is 3.70 Å, Ge–Ge 3.82 Å and Na–Ge 3.92 Å.", "Formation energy: −0.720 eV per atom, from bcc Na (space group Im-3m), hcp Cd (space group P6_3/mmc), Ge (space group Fd-3m) and trigonal Se (space group P3_121).", "Magnetism: no moments survive from a start with parallel spins.", "Band gap (r²SCAN): 1.90 eV, direct, at Γ."]}, "run_times": {"this_calculation": ["The learned potential PET-MAD, first guess at the structure, which DFT may not use (22 atoms): 14 s on 4 vCPUs (AMD EPYC).", "ABINIT, r²SCAN single point, 2 runs (22 atoms): 9.7 min (12 k-points, spin-polarised, light settings) and 10 min (40 k-points) on 16 vCPUs (AMD EPYC).", "The learned potential PET-OMat, finite-difference Hessian to precondition DFT's relaxation (22 atoms): 12 s on 4 vCPUs (AMD EPYC).", "ABINIT, r²SCAN relaxation (22 atoms, 12 k-points, 3 steps): 22 min on 16 vCPUs (AMD EPYC).", "ABINIT, r²SCAN single point with band energies (22 atoms, 18 k-points, bands at 50 k-points): 18 min on 16 vCPUs (AMD EPYC).", "Together these used 16 vCPU-hours."]}}